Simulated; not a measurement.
{"formula": "Sr2SeS", "space_group": "P4/mmm", "property": "spin–orbit splittings at the band edges", "method": {"name": "r²SCAN with spin–orbit coupling", "program": "dft", "known_error": "In our tests on 11 semiconductors with no atom heavier than tellurium, r²SCAN's split-off energies were typically 5% under the measured ones (in Carrier and Wei, arXiv:cond-mat/0403409), while its gaps are usually too narrow, and its spin splittings have had only one test against measurement (Sakano et al., arXiv:1205.3005)."}, "notes": ["The bands, and so the gap, were made self-consistent with spin–orbit coupling, with no atom moved.", "The crystal has an inversion, which with time reversal keeps every level twofold, so no band's spins are split.", "The remaining notes are on the crystal's structure and ground state.", "The gap in r²SCAN+rVV10 is typically 20 to 30% too narrow, by our tests."], "caution": "The crystal's structure or ground state is in some doubt; see the notes after the results.", "values": {"r²SCAN_gap_without_the_coupling_eV": 2.75, "r²SCAN_gap_with_the_coupling_eV": 2.65, "valence_top_at": "Γ", "conduction_bottom_at": "Γ", "valence_split_off_energy_eV": 0.26, "valence_spin_splitting_meV": 0, "valence_spin_splitting_coefficient_α_eV_Å": 0, "conduction_spin_splitting_meV": 0, "conduction_spin_splitting_coefficient_α_eV_Å": 0}, "structure": {"cell": {"a": 4.337, "c": 6.133}, "sites": [["Sr", "1a", 0, 0, 0], ["Sr", "1d", 0.5, 0.5, 0.5], ["Se", "1b", 0, 0, 0.5], ["S", "1c", 0.5, 0.5, 0]], "relaxed_in": "r²SCAN+rVV10", "starting_structure": "a calculated one from the Open Quantum Materials Database"}, "ground_state": {"method": "r²SCAN+rVV10", "program": "dft", "energy_above_hull_meV_per_atom": 14, "magnetic_order": "none"}, "notes_on_the_results": {"notes": ["Without the coupling, the valence edge at Γ has three levels within 10 meV. With it, the second pair of levels there lies 19 meV lower than the first, and the third 270 meV lower. That fits one threefold level which the crystal field has split, with a split-off energy of 260 meV, though the levels' orbitals weren't examined.", "Without the coupling, the conduction edge isn't a threefold level that lies clear of the other bands, so it gets no split-off energy.", "The remaining notes are on the crystal's structure and ground state.", "Another structure of this formula, one from the Materials Project in space group R-3m, lies 8 meV per atom below the crystal."]}, "run_times": {"this_property": ["r²SCAN single point, 2 runs (4 atoms): 5 s (72 k-points) and 8 s (360 k-points) on 4 vCPUs (AMD EPYC).", "r²SCAN single point with band energies, 2 runs (4 atoms, 72 k-points): 4 s (bands at 13 k-points) and 8 s (bands at 78 k-points) on 4 vCPUs (AMD EPYC).", "r²SCAN+SOC single point with band energies (4 atoms, 72 k-points, with a search for the band edges over many further k-points): 6 s on 16 vCPUs (AMD EPYC).", "Together these used 3.3 vCPU-minutes."]}}